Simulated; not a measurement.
{"formula": "GaTeSe2", "space_group": "P1", "property": "orbital make-up of the electronic states", "method": {"name": "r²SCAN+rVV10, with Löwdin's projections of the states", "program": "our DFT code", "known_error": "In our tests on 61 crystals, our DFT code and VASP agreed within 0.05 eV on a centre and 1 point on a share nine times in ten, but another choice of orbitals often changes a share by 10 to 60% of itself, and typically moves a centre by 0.1 eV, or by 0.3 for an early metal's d and 0.7 for a metal's p."}, "notes": ["Our DFT code projects the states on free atoms' orbitals, made orthogonal by Löwdin's method, and our own script averages over energy, so counts and shares are approximate.", "A shell's centre is the mean energy of the middle 80% of its filled states, over all its element's atoms, and its marks are the means around their 10% and 90% points. Its count includes its share of the bonds, so a formally empty shell has one too.", "Energies are from the valence-band top, and states are counted down to −17 eV. A shell may have gaps between its marks, so its centre is a mean and needn't be a level. Weight in a distant band can pull a mark far out, and the centre too.", "The shares of the highest filled and the lowest empty state are means over any states that are degenerate with them. Those within 0.3 eV can differ, since a flatter band nearby can outweigh that state.", "The rest of the states lies in shells that aren't named, such as most elements' outer s, or in no orbital, as between the atoms.", "These states are calculated without spin–orbit coupling, which would split Se 4p and Te 5p.", "The remaining notes are on the crystal's structure and ground state.", "Without spin–orbit coupling, a narrow gap in r²SCAN+rVV10 of a compound of Sb, Te, Hg or Tl can be too wide as well as too narrow."], "structure": {"cell": {"a": 3.876, "b": 6.827, "c": 9.404, "alpha": 75.29, "beta": 81.49, "gamma": 87.8}, "sites": [["Ga", "1a", 0, 0, 0], ["Ga", "1a", 0.3622, 0.5275, 0.285], ["Te", "1a", 0.7579, 0.2435, 0.6516], ["Te", "1a", 0.8035, 0.3765, 0.9397], ["Se", "1a", 0.1834, 0.9348, 0.7626], ["Se", "1a", 0.2356, 0.5434, 0.5404], ["Se", "1a", 0.4413, 0.8844, 0.164], ["Se", "1a", 0.8918, 0.3422, 0.2334]], "relaxed_in": "r²SCAN+rVV10", "starting_structure": "a calculated one from the Alexandria database"}, "values": {"filled_shells": {"Ga 4s": {"electrons_per_atom": 1.1, "centre_eV": -7.92, "lower_mark_eV": -14.3, "upper_mark_eV": -4.5}, "Ga 4p": {"electrons_per_atom": 1.7, "centre_eV": null, "lower_mark_eV": null, "upper_mark_eV": -2.3}, "Te 5s": {"electrons_per_atom": 1.9, "centre_eV": -11.24, "lower_mark_eV": -14.3, "upper_mark_eV": -5.5}, "Te 5p": {"electrons_per_atom": 3.8, "centre_eV": -3.31, "lower_mark_eV": -7.0, "upper_mark_eV": -0.9}, "Se 4p": {"electrons_per_atom": 4.4, "centre_eV": -3.41, "lower_mark_eV": -6.5, "upper_mark_eV": -1.5}}, "shares_within_0.3_eV_of_the_valence_band_top_percent": {"Te 5p": 79, "Se 4p": 12, "Ga 4p": 4, "Ga 4s": 2, "the rest": 4}, "shares_within_0.3_eV_of_the_conduction_band_bottom_percent": {"Te 5p": 58, "Se 4p": 24, "Ga 4p": 6, "Ga 4s": 3, "Te 5s": 1, "the rest": 8}, "shares_of_the_highest_filled_state_percent": {"Te 5p": 80, "Se 4p": 11, "Ga 4p": 4, "Ga 4s": 2, "the rest": 4}, "shares_of_the_lowest_empty_state_percent": {"Te 5p": 59, "Se 4p": 23, "Ga 4p": 6, "Ga 4s": 2, "Te 5s": 1, "the rest": 9}}, "ground_state": {"method": "r²SCAN+rVV10", "program": "our DFT code", "energy_above_hull_meV_per_atom": 98, "magnetic_order": "none"}, "notes_on_the_results": {"notes": ["Part of Ga 4p lies far down, among the s bands, which pull its lower mark down to −14.1 eV, and can pull its centre too, which comes out at −6.50 eV, so neither is given as a value."]}, "run_times": {"this_property": ["Our DFT code, r²SCAN+rVV10 single point with density of states (8 atoms, 160 k-points, 810-point k-mesh for the density of states): 99 s on 16 vCPUs (AMD EPYC)."]}}